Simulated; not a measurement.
{"formula": "Al2VO5", "space_group": "Cmcm", "property": "a calculation that gave no result", "of": {"calculation": "magnetocrystalline anisotropy", "settings": {"functional": "r2SCAN", "self-consistent": false}}, "method": {"name": "magnetocrystalline anisotropy, for the crystal as relaxed in r²SCAN+U (U = 1 eV on V)", "program": "dft"}, "notes": ["The remaining notes are on the crystal's structure and ground state.", "r²SCAN+U can choose the wrong magnetic order, or give one to a crystal that really has none.", "A U can give moments to a compound with one d electron that really has none, as it does the metal SrVO₃, and VO₂, whose ions really pair."], "caution": "The crystal's structure or ground state is in some doubt; see the notes after the results.", "structure": {"cell": {"a": 3.546, "b": 9.329, "c": 9.71}, "sites": [["Al", "8f", 0, 0.1411, 0.0552], ["V", "4c", 0, 0.8209, 0.25], ["O", "4c", 0, 0.2468, 0.25], ["O", "8f", 0, 0.0451, 0.6158], ["O", "8f", 0, 0.3122, 0.569]], "relaxed_in": "r²SCAN+U (U = 1 eV on V)", "starting_structure": "a calculated one from the Alexandria database"}, "ground_state": {"method": "r²SCAN+U", "program": "dft", "energy_above_hull_meV_per_atom": 39, "magnetic_order": "ferromagnetic", "kind_of_order_is_decided_in_this_method": false}, "notes_on_the_results": {"notes": ["The anisotropy is not settled, since second variation couldn't be solved, and self-consistent runs alone aren't made for an order of so low a symmetry. The finest k-mesh has 96 points, with a smearing of 0.05 eV.", "The remaining notes are on the crystal's structure and ground state.", "The magnetic order is undecided, since the lowest states are too close to rank with confidence.", "The gap depends on the order: in r²SCAN+U and on the same k-points, another state, with opposed spins and no net moment, has a gap that is 0.11 eV wider."]}, "run_times": {"this_calculation": ["r²SCAN single point with force-theorem magnetic anisotropy, stopped by an error (16 atoms, 96 k-points, spin-polarised): 19 s on 16 vCPUs (AMD EPYC).", "r²SCAN single point (16 atoms, 96 k-points, spin-polarised): 51 s on 4 vCPUs (AMD EPYC).", "pymatgen, Ewald sums of magnetic dipoles: 1 s on 4 vCPUs (Intel Xeon).", "Together these used 8.5 vCPU-minutes."]}}